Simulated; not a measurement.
{"formula": "Nb4Co5As5", "space_group": "I-4", "property": "band gap under pressure", "method": {"name": "r²SCAN, from cells of slightly less and more volume with the shape and atoms relaxed, at 0 K", "program": "dft", "known_error": "In our tests of r²SCAN on nine mostly stiff crystals without moments, the gap's dE/d ln V was on average 1.0 eV from the measured one and its dE/dP 7 meV per GPa, though a soft crystal's error per GPa can be many times that."}, "notes": ["The remaining notes are on the crystal's structure and ground state.", "The gap in r²SCAN is typically 20 to 30% too narrow, by our tests."], "caution": "Some of these results are doubtful; see the notes after them.", "values": {"gap_slope_with_pressure_meV_per_GPa": 2.5, "gap_slope_with_log_volume_eV": -0.43, "least_direct_gap_slope_with_log_volume_eV": -0.87, "hydrostatic_bulk_modulus_GPa": 170}, "structure": {"cell": {"a": 8.86, "c": 5.655}, "sites": [["Nb", "8g", 0.098, 0.2004, 0.2522], ["Co", "2a", 0, 0, 0], ["Co", "8g", 0.106, 0.7093, 0.4871], ["As", "2c", 0, 0.5, 0.25], ["As", "8g", 0.0944, 0.2127, 0.7516]], "relaxed_in": "r²SCAN", "starting_structure": "a calculated one from the Open Quantum Materials Database"}, "ground_state": {"method": "r²SCAN", "program": "dft", "energy_above_hull_meV_per_atom": 0, "band_gap_eV": 1.26, "magnetic_order": "none"}, "notes_on_the_results": {"notes": ["With 2% less and more volume (steps of 0.02 in ln V), and the shape and atoms relaxed, the pressure changes by +3.56 and −3.24 GPa, which is a bulk modulus of 170 GPa. Each 1% of volume changes a by 0.34% and c by 0.32%.", "The r²SCAN gap changes by +8 meV when squeezed and by −9 meV when stretched, so dE/d ln V is −0.43 eV and dE/dP is 2.5 meV per GPa.", "The least direct gap changes by +17 meV when squeezed and by −17 meV when stretched, so its dE/d ln V is −0.87 eV and its dE/dP is 5.1 meV per GPa.", "A slope of under 1 eV in the volume is within the method's error, so even its sign is unsure."]}, "run_times": {"this_property": ["r²SCAN relaxation in a fixed cell, 5 runs (14 atoms, 180 k-points): from 18 s (1 step) to 38 s (4 steps) on 16 vCPUs (AMD EPYC), summing to 2.2 min.", "r²SCAN single point with band energies, 3 runs (14 atoms, 45 k-points, bands at 28 k-points): 25 to 26 s each on 4 vCPUs (AMD EPYC), summing to 77 s.", "Together these used 41 vCPU-minutes."]}}